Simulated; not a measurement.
{"formula": "Nb14IrGa", "space_group": "Cmmm", "property": "electric field gradients and quadrupole couplings", "method": {"name": "r²SCAN", "program": "dft", "known_error": "These runs use's own PAW data, which differ from the ground state's."}, "notes": ["The gradients are for atoms at rest. Vzz is the tensor's principal value of largest size. A coupling is the size of eQVzz/h, for the isotope's tabulated quadrupole moment Q (Stone, IAEA, INDC(NDS)-0833, 2021). A site's number counts its element's sites in the structure's order.", "Spin–orbit coupling is left out, which can move the gradients at and beside Ir. In our tests it moved some heavy elements' by next to nothing, and Bi's in Bi₂Se₃ by over half."], "caution": "Some of these results are doubtful; see the notes after them.", "values": {"sites": {"Nb1": {"Vzz_1e21_V_per_m2": 2.43, "asymmetry": 0.38, "isotope": "93Nb", "quadrupole_coupling_size_MHz": 18.8, "highest_NQR_line_MHz": 3.09}, "Nb2": {"Vzz_1e21_V_per_m2": -4.54, "asymmetry": 0.11, "isotope": "93Nb", "quadrupole_coupling_size_MHz": 35.1, "highest_NQR_line_MHz": 5.85}, "Nb3": {"Vzz_1e21_V_per_m2": 2.1, "asymmetry": 0.16, "isotope": "93Nb", "quadrupole_coupling_size_MHz": 16.2, "highest_NQR_line_MHz": 2.7}, "Nb4": {"Vzz_1e21_V_per_m2": 4.44, "asymmetry": 0.94, "isotope": "93Nb", "quadrupole_coupling_size_MHz": 34.4, "highest_NQR_line_MHz": 5.3}, "Nb5": {"Vzz_1e21_V_per_m2": -3.43, "asymmetry": 0.57, "isotope": "93Nb", "quadrupole_coupling_size_MHz": 26.5, "highest_NQR_line_MHz": 4.3}, "Nb6": {"Vzz_1e21_V_per_m2": -2.53, "asymmetry": 0.46, "isotope": "93Nb", "quadrupole_coupling_size_MHz": 19.5, "highest_NQR_line_MHz": 3.2}, "Ir": {"Vzz_1e21_V_per_m2": 13.6, "asymmetry": 0.26, "Vzz_axis": "along a", "isotope": "191Ir", "quadrupole_coupling_size_MHz": 268, "highest_NQR_line_MHz": 136}, "Ga": {"Vzz_1e21_V_per_m2": 6.59, "asymmetry": 0.18, "isotope": "69Ga", "quadrupole_coupling_size_MHz": 27.2, "highest_NQR_line_MHz": 13.7}}}, "structure": {"cell": {"a": 6.686, "b": 9.141, "c": 9.18}, "sites": [["Nb", "2a", 0, 0, 0], ["Nb", "2b", 0.5, 0, 0], ["Nb", "4e", 0.25, 0.25, 0], ["Nb", "4f", 0.25, 0.25, 0.5], ["Nb", "8n", 0, 0.2454, 0.2579], ["Nb", "8o", 0.2578, 0, 0.2551], ["Ir", "2c", 0.5, 0, 0.5], ["Ga", "2d", 0, 0, 0.5]], "relaxed_in": "r²SCAN", "starting_structure": "a calculated one from the Alexandria database"}, "ground_state": {"method": "r²SCAN", "program": "dft", "energy_above_hull_meV_per_atom": 45, "magnetic_order": "none"}, "notes_on_the_results": {"notes": ["By Löwdin's projections in the DFT code, Ir's d orbitals hold 7.81 electrons, and dxy + dx²−y² − (dxz + dyz)/2 − dz² is +0.03, with z along the axis of Vzz. These counts move charge from anions to cations, so they compare only between sites with like neighbours, and to about 0.03 electron. A positive imbalance makes Vzz more positive, but uneven p orbitals, which aren't counted, often outweigh it.", "The gradient at Ir is less sure than the known error says.", "At Nb1, Nb2, Nb3, Nb4, Nb5, Nb6 and Ga, a coarser mesh of k-points may change the gradient by up to a quarter, or by 0.04 × 10²¹ V/m² where it is small.", "Where the asymmetry is near 1, Vzz's sign and axis say little."]}, "run_times": {"this_property": ["r²SCAN single point with electric field gradients (16 atoms, 847 k-points): 2.6 min on 4 vCPUs (Intel Xeon).", "r²SCAN single point with electric field gradients on a coarser k-mesh as a check (16 atoms, 360 k-points): 49 s on 4 vCPUs (Intel Xeon).", "r²SCAN single point (16 atoms, 768 k-points): 43 s on 16 vCPUs (Intel Xeon).", "Together these used 25 vCPU-minutes."]}}